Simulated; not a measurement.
{"formula": "TbPt2Si2", "space_group": "I4/mmm", "property": "plasma frequency and Fermi velocity", "method": {"name": "r²SCAN", "program": "Our DFT code and BoltzTraP2 26.3.1", "known_error": "In our tests on 28 metals, its plasma frequencies missed the measured ones by 13% in the median and were mostly too high, most of all in the magnets Fe and FeSn, at 1.7 and 2.6 times the measured."}, "notes": ["BoltzTraP2 interpolated the bands from 264 irreducible k-points. The sums over the Fermi surface are at 300 K, without spin–orbit coupling. The plasma frequency is Drude's, unscreened. All electrons are taken to have one mean free path λ, which isn't calculated. Correlations that make electrons heavier are left out.", "The remaining notes are on the crystal's structure and ground state.", "A real form can lie above another if it is made at high pressure or temperature. DFT can also misrank two forms, as r²SCAN puts rutile above anatase, and hcp Co above bcc.", "Tb is calculated as trivalent, with its 4f electrons held in the core, so their moment and levels are left out. Its PAW file is pslibrary's, regenerated with an added f projector that was set by agreement with VASP.", "The ground state's values with spin–orbit coupling are our DFT code's without it, plus the changes that VASP finds in r²SCAN, since our DFT code can't add it with our PAW files that hold 4f electrons in the core."], "caution": "The crystal's structure or ground state is in some doubt; see the notes after the results.", "structure": {"cell": {"a": 4.171, "c": 9.834}, "sites": [["Tb", "2a", 0, 0, 0], ["Pt", "4d", 0, 0.5, 0.25], ["Si", "4e", 0, 0, 0.3815]], "relaxed_in": "r²SCAN", "starting_structure": "a calculated one from the Materials Project"}, "values": {"plasma_frequency_eV": 5.29, "rms_fermi_velocity_1e5_m_per_s": 5.96, "resistivity_times_mean_free_path_1e-16_ohm_m2": 11.1, "lowest_plasma_frequency_eV": 4.86, "highest_plasma_frequency_eV": 6.05, "resistivity_times_mean_free_path_along_best_axis_1e-16_ohm_m2": 9.07, "resistivity_times_mean_free_path_along_worst_axis_1e-16_ohm_m2": 12.5}, "ground_state": {"method": "r²SCAN", "program": "our DFT code", "energy_above_hull_meV_per_atom": 74, "magnetic_order_without_4f_moments": "none"}, "notes_on_the_results": {"notes": ["The plasma frequency is 4.86 eV in the ab plane and 6.05 along c, with a root mean square of 5.29. On their own k-mesh, these sums have 0.52 states per eV and atom at the Fermi level.", "The resistivity times λ is 12.5 × 10⁻¹⁶ Ω m² in the ab plane and 9.07 along c, with a harmonic mean of 11.1.", "The remaining notes are on the crystal's structure and ground state.", "The crystal lies 74 meV per atom above another structure of this formula, one built by analogy with a form of YPt₂Si₂, in space group P4/nmm."]}, "run_times": {"this_property": ["Our DFT code, r²SCAN single point with band energies, 3 runs (5 atoms, 512 k-points): from 9 s (bands at 89 k-points) to 17 s (bands at 264 k-points) on 4 vCPUs (AMD EPYC), summing to 42 s.", "BoltzTraP2, band interpolation and Boltzmann transport, 2 runs (5 atoms, 4 bands): 11 s (89 irreducible k-points) and 11 s (264 irreducible k-points) on 4 vCPUs (AMD EPYC).", "Together these used 4.3 vCPU-minutes."]}}